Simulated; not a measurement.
{"film": "Ru", "face": "Ru(0001)", "precursor": "[RuCl2(CO)3]2", "co_reactants": ["Zn(C2H5)2"], "about": "A calculated cycle of thermal atomic layer deposition (ALD), in growth on one face of the film itself, so it says nothing of nucleation on another material. Its values are calculated, and use a measurement only where they say so. The precursor and the process may never have been tried, and volatility wasn't calculated. * marks an adsorbed species, (g) a gas and (s) a solid. Formulas show which atoms are joined, and no multiple bonds.", "caveat": "In rev-vdW-DF2's tests of this slab with Cl, CO and an adatom, a finer k-mesh than the energies' moved an energy of adsorption by up to 0.01 eV (0.5%), a wider cell (where the site was the same) by 0.01 eV (0.6%), and more held layers by 0.07 eV (3.3%), where the percentages are of those energies' mean size.", "series": ["Thermal ALD on Ru(0001) with Zn(C2H5)2, in which the metal's precursor changes", "Thermal ALD on Ru(0001) from [RuCl2(CO)3]2, in which the co-reactant changes", "Thermal ALD from [RuCl2(CO)3]2 and Zn(C2H5)2, in which the film or its face changes"], "conditions": "[RuCl2(CO)3]2 at 10 Pa for 2 s, then Zn(C2H5)2 at 100 Pa for 10 s, each followed by 5 s in vacuum. Single RuCl2(CO)3 units are in equilibrium with larger molecules, which are taken to land as such units with no barrier.", "method": {"slab": "The slab was cut from the crystal at rev-vdW-DF2's lattice (a = 2.711, c = 4.276 Å), and is 6.4 Å thick, with its lowest 50% of atoms held.", "dft": "Plane-wave PAW DFT in our DFT code. Each adsorbed fragment and each step was calculated alone on a slab about 11 to 14 Å wide. Learned potentials proposed poses and paths, and rev-vdW-DF2 gave the structures and the adsorbates' harmonic vibrations. r²SCAN+rVV10, optB88-vdW and RPBE are single points on those. optB88-vdW is close kin to rev-vdW-DF2, so their agreement shows little. RPBE has no dispersion, and can leave a molecule unbound on those structures, which acts as a false barrier to its landing, so its kinetics means little for bulky precursors.", "network": "The steps were listed by rule: the loss of each ligand, the scissions of small fragments, chosen transfers of H and of ligands, and the ways to volatile products. A step outside that list may be faster. A metal complex or silane that any of our cycles doses is taken only in the pose in which it lands, even where a step makes it on the face. Some have a form that is lower by 0.2 to about 2 eV, so such a step can be far too slow. No step here joins C* to C2*, which can matter. The co-reactant by itself runs on all this cycle's steps, which depend on the precursor's ligands, so its own deposit, and whether growth counts as self-limited, can differ greatly between cycles on one face.", "rates": "Harmonic transition-state theory, on the adsorbates' own modes less a saddle's lowest, with those under 50 cm⁻¹ raised to that, and ideal gases with their full entropy. There's no tunnelling, and equivalent paths count once. Diffusion and a molecule's landing in its adsorbed state are assumed to have no barrier. An atom joins or leaves a solid, with no barrier, as a bare adatom. On a flat face a lone one usually lies well above the solid, so the last ligand may leave more easily at a real step or island. A metal atom can also do so with one of the face's O, as at a kink, and in a further run with one halogen. Either can give etching, which may or may not be real. Where DFT's layers of a compound film's own elements, or of Al or Zn, gather into islands, atoms also pass straight between those and the solids, which can speed etching as well as growth, though a step's values are a lone adatom's. Other atoms first have to leave theirs.", "simulation": "Our own mean-field rate equations, with 15 sites a nm² and nothing fitted to measurements, ran from the clean face for up to 100 cycles. Residues can go on building up for thousands, so even a growth that isn't marked as still changing may later fall, or stop. By-products never return, one with a metal, Si or B but no C or H leaves no faster than its vapour pressure in that functional allows (where it isn't also a reactant, and the calculated solids and 100 Pa of O2 can make it up; RPBE's is often many powers of ten above the others', and can give false etching), and the face keeps its structure. In a cycle, residues stay on top and block the face, and a solid that their chemical potentials favour is only noted. The precursor was also run by itself, on the steps that all its cycles on this face share, and once more with its metal's carbides, nitrides, oxides and phosphides free to grow and one atomic layer of the film within reach. Any carbon of its own can also become graphite, with no barrier, in a third such run, and in no other. In those three its own O, and its N except on a nitride, are crowded as its other fragments are. No other solid has a surface of its own, so the model can miss the growth of an oxide that ends a real window. The cycles ended sooner only where they repeated exactly, or were very slow to integrate. Any others are marked as still changing if their deposit varied by over 5% plus 0.005 atoms a nm² in the last 30, unless they swing. A swing's mean can depend on the time steps. Bare foreign adatoms that are under 1e-20 a site name no solid, unless the face also holds islands of them, or bare carbon chains. A gas whose solids weren't calculated is assumed to have another halide's vapour pressure: RuCl3 takes RuI3's. In rev-vdW-DF2 at 300 °C, 37 pairs of one metal's like chlorides, bromides and iodides, of which at least one was under 100 Pa, differed by a mean 0.8 powers of ten (6% of the free energy of vaporisation), and Mo's and Rh's fluorides by up to 4.", "crowding": "A fragment's binding weakens as in DFT's layers of it, or of one with the same two or more atoms other than H, and steeply beyond the densest, which a small cell can make too sharp for a large ligand. Any other, and NH3, is raised by the layer's spreading pressure times its van der Waals footprint, and if it's volatile by at most its binding. Any attraction in DFT's layers is left out, unless single atoms gather into islands. A gas with a calculated vapour pressure counts as volatile above 1e-4 Pa, a sharp switch that can itself start or stop the growth. Only this cycle's own layers lend their curves, so another cycle on this face may crowd the same fragment differently. A molecule that may lie on top of the layer takes almost no room, so one that evaporates slowly can pile up past a layer. A metal complex's saddle is raised as its reactants are, and any other by the mean of its two sides. There are no hydrogen bonds between unlike species, so NH3 and H2O are hindered too much. In 5678 of our rev-vdW-DF2 calculations of a fragment or a saddle in a layer of another, made after this rule was chosen, the mean rise was 0.52 eV, and 0.80 eV by this rule, whose mean error was 0.50 eV (77% of the rises' mean size). 40% of those layers were of O, CO, Cl or F, and 75% on pure metals. A full layer can jam, since a step's products need their whole size in it, which can give a false lack of growth. Growth can be very sensitive to those sizes: making one residue 7% smaller cut one cycle's a hundredfold, and giving fragments that differ only in H their own sizes, in place of one, moved some onsets by over 200 K, in several functionals alike. The model also assumes that H crowds only H, that bare metal atoms crowd only each other, that a co-reactant's own O, N, halogen, Si, B, Al or Zn species crowd only each other (but for O beside a halide or oxide precursor), and that all the rest crowd each other. In DFT's layers those groups do crowd each other. The assumption stands in for a real layer's defects and for reactions on top of it, so the groups' amounts can add up to more than a real face holds. One further run has a single group."}, "checks_against_measurements": ["This model missed our pass mark against published processes (70% of each outcome right, and temperatures within 50 K, better than guessing their median and 75% in order). So did an earlier version, whose cases guided its changes. It ran at its own doses, on flat faces, and is fitted to no case, but wasn't built blind to any. Growth counted, self-limited or not, at any temperature that the paper tried, unless one foreign solid stayed favoured. The figures are rev-vdW-DF2's. Its new cases are too few for a pass. Of 6 processes that grew the metal, it grew it in 3, but all of those are just old cases with one more dose. In 6 that grew an oxide or a nitride, it grew no metal, but nothing else either. For 7 precursors, its temperatures of decomposition were a mean 219 K from the published ones (42% of the absolute temperature; +162 K with its sign), or 120 K (23%; +40 K) if their carbon can become graphite, against 85 K for guessing their median. Many of the published ones are only upper bounds, and one is disputed. On the old cases, which are no test of the changes, it grew the metal in 19 of the 24 that did (RPBE in 4, and rev-vdW-DF2 in 2 if every adsorbate crowds every other), and wrongly in 3 of the 11 that didn't. It was off by 78 K (16%; +58 K) in 18 lowest reported temperatures of growth, against 47 K for guessing, and by 267 K (50%; +255 K) in 8 of decomposition, or 126 K (24%; +37 K) with graphite, against 86 K. Temperatures outside 50 to 650 °C count as those ends, and without graphite 9 of the 15 precursors didn't decompose below 650 °C. Most of the processes that grew the metal burn the ligands of Ru, Rh or Ir, and none confirms the model's growth from a chloride, or of a silicide or an aluminide.", "Against the tabulated enthalpies of 26 whole reactions of 12 precursors (halides, carbonyls and RuO₄), for each molecule of precursor, the mean absolute error was 1.57 eV (47% of the mean size) in rev-vdW-DF2, 1.59 (47%) in r²SCAN+rVV10, 1.94 (57%) in optB88-vdW and 1.76 (52%) in RPBE. Every one was too far uphill in every method, so the methods' spread doesn't show this error. VASP repeated three of them in all but RPBE, and was a further 0.05 to 0.36 eV uphill (2% to 13% of the error). In rev-vdW-DF2, 93 differences between them of over 0.3 eV (5.1 on average) were 15% off, and 95% had the right sign. So rev-vdW-DF2 missed our pass mark (0.5 eV and 15%). For 3 that burn two precursors' ligands, the mean absolute error was 5.53 eV (8.9% of the mean size) in rev-vdW-DF2, 4.46 (7.1%) in r²SCAN+rVV10, 5.67 (9.1%) in optB88-vdW and 4.88 (7.8%) in RPBE. So rev-vdW-DF2 missed our pass mark (the same).", "Against 15 barriers of small molecules on Ru, Rh, Ir and NiAl, derived from measurements (three are those of functionals that match molecular beams, one of them RPBE), the mean absolute error was 0.41 eV (46% of the mean size) in rev-vdW-DF2, 0.50 (55%) in r²SCAN+rVV10, 0.35 (39%) in optB88-vdW and 0.16 (18%) in RPBE. On average rev-vdW-DF2 put the 7 from the gas 0.56 eV (77%) too low, the 5 splittings on the surface 0.29 eV (31%) too low and the 3 recombinations 0.28 eV (22%) too high. In rev-vdW-DF2, 29 differences between them of over 0.2 eV (0.87 on average) were 58% off, and 86% had the right sign. So rev-vdW-DF2 missed our pass mark (0.2 eV and 25%, with differences under 50% off and 85% right in sign). RPBE met it. Trends between faces are barely tested. No measured case had a halogen, a precursor or a large ligand, or was on Mo or a silicide.", "Against 9 binding energies of H, O and small molecules on Ru, Rh and Ir, derived from measurements, the mean absolute error was 0.33 eV (29% of the mean size) in rev-vdW-DF2, 0.49 (43%) in r²SCAN+rVV10, 0.33 (29%) in optB88-vdW and 0.29 (25%) in RPBE. In rev-vdW-DF2, all of them were too strong. RPBE's error is mostly that of NH₃ and two alkanes, which it binds too weakly or not at all. In rev-vdW-DF2, 7 differences between them of over 0.2 eV (0.61 on average) were 25% off, and 100% had the right sign. So rev-vdW-DF2 missed our pass mark (0.2 eV and 25%, with differences under 50% off and 85% right in sign). Trends between faces are barely tested. No measured case had a halogen, a precursor or a large ligand, or was on Mo or a compound."], "this_network": {"fragments": 58, "steps": {"with a saddle": 78, "with no saddle on their lowest proposed path": 5, "with an estimated top": 10, "dropped, since a fragment of theirs falls apart by itself": 4, "left out for want of a value": 1}, "layers": 13, "left_out": ["Zn(C2H5)2Cl* + RuCl(CO)3* → Ru(C2H5)Cl(CO)3* + Zn(C2H5)Cl*"]}, "how_steps_are_given": "Each functional's list is the reaction energy and the barrier (electronic, in eV), and log10 of the rate constant per second at 200, 300 and 400 °C. All are for the bare face, and count from reactants that lie apart, so crowding changes them. A rate is the constant times each reactant's coverage, and a landing's is for one site at its dose's pressure. The bonds and the prefactor are rev-vdW-DF2's, and the prefactor goes with the electronic barrier at 300 °C. The lists of fastest steps rank only scissions, chosen transfers and desorption, and not additions or most other reverse steps, which may be faster.", "cycle": {"simulation": "rev-vdW-DF2's at 275 °C", "outcome": "self-limited growth, with solid C favoured", "its last cycle's balance for each Ru atom, to two figures, without traces but with side reactions, which an endless supply of gas can make huge": "0.16 [RuCl2(CO)3]2(g) + 0.68 RuCl2(CO)3(g) + 800 Zn(C2H5)2(g) → Ru(s) + 0.42 Zn(C2H5)Cl(g) + 0.79 ZnCl2(g) + 800 Zn(g) + 1600 C2H4(g) + 7.8 C2H6(g) + 6.4 C2H2(g) + 3 CO(g) + 800 H2(g)", "doubt": "For its gases to leave at 275 °C, the model's crowding has to weaken their binding: C2H2's by at least 1.2 eV. On a real face they may stay, or react in another way.", "route": "One closed route along that cycle's net flows, for one unit of Ru. Others run beside it, so its net reaction needn't be the balance.", "net": {"reaction": "RuCl2(CO)3(g) + Zn(C2H5)2(g) → Ru(s) + ZnCl2(g) + C2H4(g) + C2H6(g) + 3 CO(g)", "electronic energy, and free energy at 200, 300 and 400 °C with each gas at 1 bar, in eV": {"rev-vdW-DF2": [0.76, -1.99, -2.51, -3.03], "r²SCAN+rVV10": [0.9, -1.84, -2.37, -2.88], "optB88-vdW": [0.73, -2.01, -2.54, -3.05], "RPBE": [0.48, -2.27, -2.79, -3.31]}, "agreement": "The functionals agree on the sign at 300 °C, where they differ by up to 0.42 eV, or 16% of its mean size.", "by_other_methods": {"about": "Enthalpy at 298 K, partly from measurement. The gases and the solid's free atoms are in each method, in Gaussians, with rev-vdW-DF2's vibrations. The atoms condense by their elements' measured enthalpies of sublimation (CRC Handbook, 2000), and a compound forms from its elements in rev-vdW-DF2. It has no spin–orbit coupling, whose lowering of a heavy atom would put deposition further downhill. No rate or simulation uses it. Against the tabulated enthalpies of 12 reductions of gaseous halides and oxides by H₂, the mean absolute error was 0.46 eV (20% of the mean size) in ωB97M-V, 0.55 (23%) in ωB97M(2) and 0.35 (15%) in CCSD(T). So ωB97M-V missed our pass mark (0.5 eV and 15%). On the 26 reactions by which the slabs' methods were checked, the mean absolute error was 0.72 eV (21% of the mean size) in ωB97M-V, 0.85 (25%) in ωB97M(2) and 0.32 (9.4%) in CCSD(T). On the 3 that burn ligands, the mean absolute error was 1.68 eV (2.7% of the mean size) in ωB97M-V, 1.68 (2.7%) in ωB97M(2) and 0.32 (2.1%) in CCSD(T) (on the 1 that gave a value). No scored case had Rh or Ir.", "enthalpy_at_25_°C_eV": {"CCSD(T)": -0.58, "ωB97M-V": -1.04, "ωB97M(2)": -0.27}}}, "doses": [{"dose": "[RuCl2(CO)3]2", "sum": "RuCl2(CO)3(g) + Zn* → Ru(s) + ZnCl2(g) + 3 CO(g)", "steps": [{"step": "RuCl2(CO)3(g) → RuCl2(CO)3*", "rev-vdW-DF2": [-4.84, 0.0, 1.3, 2.9, 3.6], "r²SCAN+rVV10": [-5.38, 0.0, 0.2, 2.0, 3.1], "optB88-vdW": [-4.75, 0.0, 0.9, 2.5, 3.5], "RPBE": [-2.7, 0.0, 3.7, 3.7, 3.6]}, {"step": "RuCl2(CO)3* → RuCl2(CO)2* + CO*", "note": "In DFT further bonds parted beyond its top.", "rev-vdW-DF2": [-0.64, 0.2, 10.5, 10.9, 11.1], "r²SCAN+rVV10": [-0.75, 0.15, 11.0, 11.3, 11.5], "optB88-vdW": [-0.64, 0.2, 10.5, 10.9, 11.1], "RPBE": [-0.65, 0.19, 10.6, 11.0, 11.2], "bonds_at_the_saddle": "Ru–C 3.13 Å", "log10_prefactor": 12.7}, {"step": "RuCl2(CO)2* → RuCl2(CO)* + CO*", "rev-vdW-DF2": [0.32, 0.51, 8.2, 9.2, 9.8], "r²SCAN+rVV10": [0.33, 0.54, 7.9, 8.9, 9.6], "optB88-vdW": [0.36, 0.52, 8.2, 9.1, 9.8], "RPBE": [0.26, 0.52, 8.1, 9.1, 9.7], "bonds_at_the_saddle": "Ru–C 3.18 Å", "log10_prefactor": 13.7}, {"step": "RuCl2(CO)* → RuCl(CO)* + Cl*", "rev-vdW-DF2": [-0.78, 0.08, 11.9, 12.1, 12.2], "r²SCAN+rVV10": [-0.83, 0.0, 13.0, 13.0, 13.0], "optB88-vdW": [-0.81, 0.07, 12.1, 12.2, 12.3], "RPBE": [-0.93, 0.08, 11.9, 12.0, 12.2], "bonds_at_the_saddle": "Ru–Cl 2.47 Å", "log10_prefactor": 12.8}, {"step": "RuCl(CO)* → RuCl* + CO*", "rev-vdW-DF2": [0.06, 0.49, 8.0, 8.9, 9.5], "r²SCAN+rVV10": [0.08, 0.46, 8.3, 9.1, 9.7], "optB88-vdW": [0.03, 0.51, 7.7, 8.7, 9.4], "RPBE": [-0.23, 0.53, 7.5, 8.5, 9.2], "bonds_at_the_saddle": "Ru–C 3.75 Å", "log10_prefactor": 13.2}, {"step": "RuCl* → Ru* + Cl*", "rev-vdW-DF2": [-0.14, 0.43, 7.8, 8.6, 9.1], "r²SCAN+rVV10": [-0.18, 0.39, 8.2, 8.9, 9.4], "optB88-vdW": [-0.07, 0.47, 7.3, 8.2, 8.8], "RPBE": [0.21, 0.77, 4.1, 5.5, 6.5], "bonds_at_the_saddle": "Ru–Cl 2.69 Å", "log10_prefactor": 12.3}, {"step": "CO* → CO(g)", "times": "3", "rev-vdW-DF2": [2.03, 2.03, -5.3, -1.7, 0.8], "r²SCAN+rVV10": [2.22, 2.22, -7.3, -3.4, -0.6], "optB88-vdW": [1.99, 1.99, -4.8, -1.3, 1.1], "RPBE": [1.65, 1.65, -1.2, 1.7, 3.7], "log10_prefactor": 16.2}, {"step": "Zn* + Cl* → ZnCl*", "rev-vdW-DF2": [0.64, 0.64, 6.1, 7.3, 8.1], "r²SCAN+rVV10": [0.61, 0.62, 6.2, 7.4, 8.2], "optB88-vdW": [0.55, 0.55, 6.9, 7.9, 8.6], "RPBE": [0.12, 0.47, 7.7, 8.6, 9.2], "bonds_at_the_saddle": "Zn–Cl 2.46 Å", "log10_prefactor": 12.9}, {"step": "ZnCl* + Cl* → ZnCl2*", "note": "Its lowest proposed path had no saddle. Any further barrier is the height of a pose on that path over the lowest one. In DFT further bonds parted beyond its top.", "rev-vdW-DF2": [0.67, 0.67, 6.1, 7.4, 8.3], "r²SCAN+rVV10": [0.66, 0.66, 6.2, 7.5, 8.4], "optB88-vdW": [0.61, 0.61, 6.8, 8.0, 8.8], "RPBE": [0.86, 0.86, 4.1, 5.8, 7.0], "log10_prefactor": 13.3}, {"step": "ZnCl2* → ZnCl2(g)", "rev-vdW-DF2": [1.94, 1.94, -5.0, -1.5, 0.9], "r²SCAN+rVV10": [2.26, 2.26, -8.3, -4.3, -1.5], "optB88-vdW": [1.96, 1.96, -5.2, -1.7, 0.7], "RPBE": [0.8, 0.8, 7.2, 8.5, 9.4], "log10_prefactor": 15.6}, {"step": "Ru* → Ru(s)", "reaction_energy_eV": {"rev-vdW-DF2": -1.34, "r²SCAN+rVV10": -1.37, "optB88-vdW": -1.26, "RPBE": -1.24}}]}, {"dose": "Zn(C2H5)2", "sum": "Zn(C2H5)2(g) → Zn* + C2H4(g) + C2H6(g)", "steps": [{"step": "Zn(C2H5)2(g) → Zn(C2H5)* + C2H5*", "note": "No minimum was found for Zn(C2H5)2*, whose pieces stand for it.", "rev-vdW-DF2": [-2.38, 0.0, 4.9, 4.8, 4.8], "r²SCAN+rVV10": [-2.72, 0.0, 4.9, 4.8, 4.8], "optB88-vdW": [-2.3, 0.0, 4.9, 4.8, 4.8], "RPBE": [-1.11, 0.0, 4.9, 4.8, 4.8]}, {"step": "C2H5* → C2H4* + H*", "rev-vdW-DF2": [-0.46, 0.22, 11.5, 11.7, 11.9], "r²SCAN+rVV10": [-0.55, 0.18, 12.0, 12.1, 12.2], "optB88-vdW": [-0.34, 0.33, 10.4, 10.8, 11.1], "RPBE": [-0.21, 0.41, 9.6, 10.1, 10.5], "bonds_at_the_saddle": "C–H 1.49 Å", "log10_prefactor": 13.7}, {"step": "Zn(C2H5)* + H* → Zn* + C2H6*", "rev-vdW-DF2": [-0.11, 1.32, -0.8, 1.6, 3.2], "r²SCAN+rVV10": [-0.02, 1.35, -1.1, 1.3, 3.0], "optB88-vdW": [-0.17, 1.35, -1.1, 1.3, 3.0], "RPBE": [0.08, 1.58, -3.7, -0.8, 1.2], "bonds_at_the_saddle": "Zn–C 2.20 Å, C–H 1.63 Å", "log10_prefactor": 13.1}, {"step": "C2H4* → C2H4(g)", "rev-vdW-DF2": [1.45, 1.45, 1.4, 4.1, 6.0], "r²SCAN+rVV10": [1.72, 1.72, -1.5, 1.7, 3.9], "optB88-vdW": [1.28, 1.28, 3.3, 5.6, 7.3], "RPBE": [0.53, 0.53, 11.2, 12.2, 12.9], "log10_prefactor": 16.9}, {"step": "C2H6* → C2H6(g)", "rev-vdW-DF2": [0.27, 0.27, 11.6, 12.0, 12.2], "r²SCAN+rVV10": [0.38, 0.38, 10.5, 11.0, 11.4], "optB88-vdW": [0.32, 0.32, 11.1, 11.5, 11.8], "RPBE": [-0.26, 0.0, 13.0, 13.1, 13.1], "log10_prefactor": 14.3}]}]}, "competing_reactions": {"fastest_steps_of_each_reactant_and_ligand": {"RuCl2(CO)3*": [{"step": "RuCl2(CO)3* → RuCl(CO)3* + Cl*", "note": "In DFT further bonds parted beyond its top.", "rev-vdW-DF2": [-0.9, 0.03, 12.0, 12.1, 12.1], "r²SCAN+rVV10": [-1.03, 0.02, 12.1, 12.1, 12.1], "optB88-vdW": [-0.8, 0.03, 12.0, 12.0, 12.1], "RPBE": [-0.64, 0.01, 12.2, 12.2, 12.2], "bonds_at_the_saddle": "Ru–Cl 3.18 Å", "log10_prefactor": 12.3}, {"step": "RuCl2(CO)3* → RuCl2(CO)2* + CO*", "values": "as above"}, {"step": "RuCl2(CO)3* + Zn* → RuCl(CO)3* + ZnCl*", "note": "Its top isn't a converged saddle, but is held where a learned potential's was.", "rev-vdW-DF2": [-0.26, 0.44, 8.0, 8.8, 9.4], "r²SCAN+rVV10": [-0.42, 0.41, 8.4, 9.1, 9.7], "optB88-vdW": [-0.24, 0.42, 8.3, 9.0, 9.6], "RPBE": [-0.52, 0.43, 8.2, 9.0, 9.5], "log10_prefactor": 12.8}, {"step": "RuCl2(CO)3* → RuCl2(CO)3(g)", "rev-vdW-DF2": [4.84, 4.84, -33.4, -24.5, -18.3], "r²SCAN+rVV10": [5.38, 5.38, -39.2, -29.3, -22.4], "optB88-vdW": [4.75, 4.75, -32.5, -23.7, -17.6], "RPBE": [2.7, 2.7, -10.6, -5.7, -2.3], "log10_prefactor": 18.0}], "CO*": [{"step": "CO* → CO(g)", "values": "as above"}, {"step": "CO* → C* + O*", "rev-vdW-DF2": [-0.25, 2.03, -8.7, -5.1, -2.5], "r²SCAN+rVV10": [-0.44, 2.07, -9.1, -5.4, -2.8], "optB88-vdW": [-0.18, 2.13, -9.8, -5.9, -3.2], "RPBE": [0.21, 2.42, -12.9, -8.5, -5.4], "bonds_at_the_saddle": "C–O 1.77 Å", "log10_prefactor": 12.8}], "C2H5*": [{"step": "C2H5* → CH3CH* + H*", "rev-vdW-DF2": [-0.45, 0.23, 11.6, 11.9, 12.1], "r²SCAN+rVV10": [-0.49, 0.23, 11.7, 11.9, 12.1], "optB88-vdW": [-0.38, 0.29, 11.0, 11.4, 11.6], "RPBE": [-0.38, 0.28, 11.1, 11.5, 11.7], "bonds_at_the_saddle": "C–H 1.54 Å", "log10_prefactor": 13.9}, {"step": "C2H5* → C2H4* + H*", "values": "as above"}, {"step": "C2H5* → CH2* + CH3*", "rev-vdW-DF2": [-0.36, 0.95, 4.2, 5.9, 7.0], "r²SCAN+rVV10": [-0.47, 0.98, 3.9, 5.6, 6.8], "optB88-vdW": [-0.24, 0.99, 3.8, 5.5, 6.7], "RPBE": [-0.11, 1.09, 2.8, 4.6, 6.0], "bonds_at_the_saddle": "C–C 2.01 Å", "log10_prefactor": 14.2}]}, "the_precursor_alone": {"about": "One dose and purge of the precursor on the clean face at 400 °C, in rev-vdW-DF2's simulation.", "gases_given_off_less_taken_up_per_nm2": {"CO(g)": 67, "RuCl2(CO)3(g)": -22, "Cl2(g)": 18, "[RuCl2(CO)3]2(g)": -0.29, "RuCl3(g)": 0.028}, "left_on_each_nm2": {"Cl*": 7.8}, "doubt": "For its gases to leave at 400 °C, the model's crowding has to weaken their binding: Cl2's by at least 2.9 eV. On a real face they may stay, or react in another way.", "one_of_its_routes": "RuCl2(CO)3(g) → Ru(s) + Cl2(g) + 3 CO(g)", "steps": [{"step": "RuCl2(CO)3(g) → RuCl2(CO)3*", "values": "as above"}, {"step": "RuCl2(CO)3* → RuCl2(CO)2* + CO*", "values": "as above"}, {"step": "RuCl2(CO)2* → RuCl2(CO)* + CO*", "values": "as above"}, {"step": "RuCl2(CO)* → RuCl2* + CO*", "rev-vdW-DF2": [-0.4, 0.15, 11.1, 11.4, 11.7], "r²SCAN+rVV10": [-0.45, 0.12, 11.4, 11.7, 11.9], "optB88-vdW": [-0.48, 0.1, 11.7, 11.9, 12.1], "RPBE": [-0.68, 0.0, 12.7, 12.7, 12.8], "bonds_at_the_saddle": "Ru–C 2.41 Å", "log10_prefactor": 12.7}, {"step": "RuCl2* → RuCl* + Cl*", "rev-vdW-DF2": [-0.32, 0.3, 9.5, 10.0, 10.4], "r²SCAN+rVV10": [-0.29, 0.32, 9.3, 9.9, 10.3], "optB88-vdW": [-0.29, 0.33, 9.2, 9.8, 10.2], "RPBE": [-0.48, 0.38, 8.6, 9.3, 9.8], "bonds_at_the_saddle": "Ru–Cl 3.02 Å", "log10_prefactor": 12.7}, {"step": "RuCl* → Ru* + Cl*", "values": "as above"}, {"step": "CO* → CO(g)", "times": "3", "values": "as above"}, {"step": "2 Cl* → Cl2(g)", "note": "No minimum was found for Cl2*, whose pieces stand for it.", "rev-vdW-DF2": [5.22, 5.22, -38.9, -29.4, -22.7], "r²SCAN+rVV10": [5.78, 5.78, -44.9, -34.3, -26.9], "optB88-vdW": [5.14, 5.14, -38.1, -28.7, -22.1], "RPBE": [4.19, 4.19, -28.0, -20.4, -15.0], "log10_prefactor": 16.5}, {"step": "Ru* → Ru(s)", "values": "as above"}]}, "by_thermodynamics": {"about": "Each reactant's most favourable overall reaction by itself or with the film, whatever its rate, among the calculated solids and this network's gases, by rev-vdW-DF2's free energy at 300 °C.", "[RuCl2(CO)3]2": {"reaction": "[RuCl2(CO)3]2(g) → 2 Ru(s) + 3 C(s) + 3 CO2(g) + 2 Cl2(g)", "electronic energy, and free energy at 200, 300 and 400 °C with each gas at 1 bar, in eV": {"rev-vdW-DF2": [2.17, -0.09, -0.54, -0.97], "r²SCAN+rVV10": [2.83, 0.57, 0.13, -0.3], "optB88-vdW": [2.59, 0.33, -0.11, -0.54], "RPBE": [2.49, 0.23, -0.21, -0.65]}, "agreement": "The functionals disagree on the sign at 300 °C, where they differ by up to 0.67 eV, or 271% of its mean size."}, "Zn(C2H5)2": {"reaction": "1/3 Ru(s) + Zn(C2H5)2(g) → 1/3 RuZn3(s) + 3/2 C(s) + 5/2 CH4(g)", "electronic energy, and free energy at 200, 300 and 400 °C with each gas at 1 bar, in eV": {"rev-vdW-DF2": [-2.44, -3.19, -3.33, -3.46], "r²SCAN+rVV10": [-2.72, -3.47, -3.61, -3.74], "optB88-vdW": [-2.44, -3.19, -3.33, -3.46], "RPBE": [-2.0, -2.76, -2.9, -3.03]}, "agreement": "The functionals agree on the sign at 300 °C, where they differ by up to 0.71 eV, or 22% of its mean size."}}, "decomposition_in_the_gas": {"method": "Single points in Gaussian bases in our DFT code, on PBE0-D3(BJ) structures, for the single steps that a search with the learned potential OrbMol-v2 found likeliest. Saddles have transition-state theory's rates, and bonds that break without one a ceiling, from rejoining at every collision. The rates are for 10 Pa of the vapour in 100 Pa of N2, and are forward ones alone, so less is lost where the products rejoin. Surfaces, chains and routes of several steps aren't counted, and can be far faster. Against 5 measured rates of silanes' and aluminium alkyls' eliminations at high pressure, the rates were off by a mean factor of 18.1 in ωB97M-V, 19.8 in PBE0-D3(BJ) and 86.0 in r²SCAN-D4. As free-energy barriers, in ωB97M-V, 8 differences between them of over 0.2 eV (0.68 on average) were 29% off, and 100% had the right sign. So ωB97M-V missed our pass mark (tenfold, with differences under 50% off and 85% right in sign). No transition metal's rate was checked, nor the slowing at low pressure. These rates aren't in the simulation.", "[RuCl2(CO)3]2": {"fastest_at_400_°C": "Ru2Cl4(CO)6 → Ru2Cl4(CO)5 + CO", "doubts": ["Some of these results are doubtful; see the notes after them."], "log10 of a ceiling on the calculated channels' forward rate per second at 200, 300 and 400 °C": {"ωB97M-V": [6.9, 6.8, 6.8], "PBE0-D3(BJ)": [6.9, 6.8, 6.4], "r²SCAN-D4": [6.8, 6.8, 6.2], "ωB97M(2)": [6.9, 6.8, 6.8], "CCSD(T)": [6.9, 6.8, 6.8]}, "note": "The rate also counts the bridged molecule's own channels, which fade as it splits, so it can fall with temperature.", "notes_on_the_results": {"doubts": ["The splitting of Ru2Cl4(CO)6 isn't counted as decomposition. In ωB97M-V, under 0.1% of the formula units in 10 Pa are single RuCl2(CO)3 at 100 °C, and 6.03% at 400 °C. The total lacks their reactions with each other, and the oligomers' own channels, but for a neutral ligand's loss."]}}, "Zn(C2H5)2": {"fastest_at_400_°C": "Zn(C2H5)2 → Zn(C2H5) + C2H5", "doubts": ["The total lacks Zn(C2H5)2 → Zn(CH3CH) + C2H6, which has no rate but may be faster."], "log10 of a ceiling on the calculated channels' forward rate per second at 200, 300 and 400 °C": {"ωB97M-V": [-8.5, -4.7, -1.7], "PBE0-D3(BJ)": [-8.0, -4.0, -0.7], "r²SCAN-D4": [-6.4, -2.9, 0.0], "ωB97M(2)": [-8.7, -5.0, -2.1], "CCSD(T)": [-8.4, -4.7, -2.1]}}}}, "simulated_growth": {"about": "Simulated every 25 °C. Growth is the metal's atoms a nm² in the last cycle, and counts from 0.15. It's unlimited, as in chemical vapour deposition, if it's over 30 or if a dose of the precursor by itself still deposits over a quarter as much after 200 to 1,900 s of it, on the shared steps, which lack any traps or routes that this cycle's add. That deposit may then still be changing, by tenfold or more. What one reactant deposits otherwise is named at about that share, and etching is a net loss of the metal. Such rates assume an endless supply of gas. Self-limited growth needn't be saturated, since the cycle may clear the residues that stop a reactant by itself. A window is where growth is self-limited, the metal's share of the deposit is within 9 at.% of the film's, the precursor doesn't go on depositing with its residues, and no foreign solid is named. One is named only if it's favoured at the end of every dose (in unlimited growth, of the precursor's), among the elements and the incomplete set of compounds, nearly all binary, that were calculated. The face also has to hold over one atom a nm² of each of its foreign elements, even if only in whole ligands, so a solid may be favoured within a window too. Of several, the one that gains most for each of its atoms is named, though another may be more stable. All four functionals put every checked deposition from a halide, a carbonyl or RuO4 too far uphill, by about half of its enthalpy's mean size, so a lack of growth, or etching, may be false even where they agree.", "doubt": "The precursor's carbon has no sink in the model's main runs, so any that stays shuts the face, and limits the growth by assumption. A lack of deposition by the precursor alone, or a window's upper end, is therefore no sign that it's stable. In the other limit, if its carbon can also become graphite with no barrier, which may be too easy, the precursor alone first goes on depositing at 300 °C in rev-vdW-DF2. Only bare C atoms and chains become graphite, so any other fragments can jam the face, and delay that by over 100 K. In r²SCAN+rVV10 the equations couldn't be integrated at some temperatures up to 400 °C, which count as giving no growth. RuCl3 (which is assumed to be as volatile as RuI3) or Zn or ZnCl2 leaves as fast as its vapour pressure in the model allows at 50 and 425 to 475 °C in rev-vdW-DF2; 200 to 275 and 325 to 650 °C in r²SCAN+rVV10; 50 to 75, 150 to 175 and 425 to 525 °C in optB88-vdW. That rate is an upper bound, and the pressure can be several powers of ten off, so any etching, onset or end of growth there is unsure. ", "rev-vdW-DF2": {"outcomes": {"50 °C": "growth, off the film's composition, with solid C favoured; the co-reactant by itself, from the clean face, goes on depositing its own metal", "75 to 150 °C": "no growth of Ru, with solid C favoured", "175 to 350 °C": "self-limited growth, with solid C favoured", "375 to 650 °C": "unlimited growth, with solid C favoured"}, "°C": [100, 150, 200, 250, 300, 350, 400], "Ru in a cycle": [0.0061, 0.065, 2.5, 17, 18, 11, 2.2], "Ru from the precursor alone, with no sink for its carbon": [0, 0, 0, 0.019, 0.3, 2.7, 18], "Ru from the precursor alone, if its residues can form solids, and its carbon graphite, with no barrier": [0, 0, 0, 0.019, 0.3, 2.7, 18], "still_changing_in_the_last_cycle": "50 °C", "earlier_cycles_that_did_grow_where_the_last_doesn't,_if_ten_or_more": {"75 °C": 40}, "C left in broken ligands by its first dose": [0, 0, 0, 0, 0, 0, 0]}, "r²SCAN+rVV10": {"outcomes": {"50 °C": "the cycles deposit an excess of the co-reactant's metal, with solid C favoured; the co-reactant by itself, from the clean face, goes on depositing its own metal", "75 °C": "the cycles deposit an excess of the co-reactant's metal, off the film's composition, with solid C favoured; the co-reactant by itself, from the clean face, goes on depositing its own metal", "100 °C": "the cycles deposit an excess of the co-reactant's metal, with solid C favoured; the co-reactant by itself, from the clean face, goes on depositing its own metal", "125 °C": "the cycles deposit an excess of the co-reactant's metal, off the film's composition, with solid C favoured; the co-reactant by itself, from the clean face, goes on depositing its own metal", "150 to 175 °C": "the cycles deposit an excess of the co-reactant's metal, with solid C favoured; the co-reactant by itself, from the clean face, goes on depositing its own metal", "200 to 250 °C": "the cycles deposit an excess of the co-reactant's metal, off the film's composition, with solid C favoured; the co-reactant by itself, from the clean face, goes on depositing its own metal", "275 °C": "unlimited growth, off the film's composition, with solid C favoured; the co-reactant by itself, from the clean face, goes on depositing its own metal", "300 °C": "the equations couldn't be integrated", "325 to 625 °C": "unlimited growth, off the film's composition, with solid C favoured; the co-reactant by itself, from the clean face, goes on depositing its own metal", "650 °C": "unlimited growth, with solid C favoured"}, "°C": [100, 150, 200, 250, 350, 400], "Ru in a cycle": [0.091, 0.058, 0.19, 8.0, 32, 32], "Zn in a cycle": [81, 250, 4200, 7300, 38000, 120000], "Ru from the precursor alone, with no sink for its carbon": [0, 0, 0, 0, 0.17, 1.4], "Ru from the precursor alone, if its residues can form solids, and its carbon graphite, with no barrier": [0, 0, 0, 0, 0.17, 1.4], "atoms from Zn(C2H5)2 alone, in one dose after a long exposure of the clean face": [310, 320, 4200, 7100, 38000, 120000], "still_changing_in_the_last_cycle": "50 and 100 to 125 °C", "C left in broken ligands by its first dose": [0, 0, 0, 0, 0, 0]}, "optB88-vdW": {"outcomes": {"50 °C": "growth, off the film's composition, with solid C favoured; the co-reactant by itself, from the clean face, goes on depositing its own metal", "75 to 325 °C": "self-limited growth, with solid C favoured", "350 to 650 °C": "unlimited growth, with solid C favoured"}, "°C": [100, 150, 200, 250, 300, 350, 400], "Ru in a cycle": [3.9, 6.0, 20, 18, 15, 3.9, 1.4], "Ru from the precursor alone, with no sink for its carbon": [0, 0, 0, 0.0072, 0.14, 1.5, 12], "Ru from the precursor alone, if its residues can form solids, and its carbon graphite, with no barrier": [0, 0, 0, 0.0072, 0.14, 1.5, 12], "still_changing_in_the_last_cycle": "50 and 100 to 125 °C", "C left in broken ligands by its first dose": [0, 0, 0, 0, 0, 0, 0]}, "RPBE": {"outcomes": {"50 to 350 °C": "self-limited growth, with solid C favoured", "375 to 650 °C": "unlimited growth, with solid C favoured"}, "°C": [100, 150, 200, 250, 300, 350, 400], "Ru in a cycle": [11, 18, 10, 1.3, 1.1, 1.3, 2.0], "Ru from the precursor alone, with no sink for its carbon": [0, 0, 0, 0, 0.038, 0.3, 1.9], "Ru from the precursor alone, if its residues can form solids, and its carbon graphite, with no barrier": [0, 0, 0, 0, 0.038, 0.3, 1.9], "still_changing_in_the_last_cycle": "75 °C", "C left in broken ligands by its first dose": [0, 0, 0, 0, 0, 0, 0]}, "rev-vdW-DF2, if every adsorbate crowds every other": {"50 to 75 °C": "no growth of Ru", "100 °C": "no growth of Ru, with solid C favoured", "125 to 275 °C": "no growth of Ru", "300 to 450 °C": "unlimited growth", "475 to 650 °C": "unlimited growth, with solid C favoured"}, "rev-vdW-DF2, if a metal atom can join or leave the film with one halogen, as at a kink": {"50 °C": "growth, off the film's composition, with solid C favoured; the co-reactant by itself, from the clean face, goes on depositing its own metal", "75 to 150 °C": "no growth of Ru, with solid C favoured", "175 to 350 °C": "self-limited growth, with solid C favoured", "375 to 650 °C": "unlimited growth, with solid C favoured"}}, "one_simulated_cycle": {"about": "Cycle 3 of rev-vdW-DF2's simulation at 275 °C, on each nm². Only the largest amounts are given.", "doses": [{"dose": "[RuCl2(CO)3]2", "gases_given_off_less_taken_up": {"CO(g)": 54, "ZnCl2(g)": 14, "RuCl2(CO)3(g)": -12, "C2H2(g)": 3.8, "[RuCl2(CO)3]2(g)": -2.9, "H2(g)": 0.56, "HCl(g)": 0.0057}, "left_after_its_purge": {"Cl*": 4.4, "C2*": 2.9, "ZnCl2*": 1.6, "CH*": 0.34, "CHC*": 0.23}}, {"dose": "Zn(C2H5)2", "gases_given_off_less_taken_up": {"C2H4(g)": 28000, "Zn(C2H5)2(g)": -14000, "Zn(g)": 14000, "H2(g)": 14000, "C2H6(g)": 140, "C2H2(g)": 110, "Zn(C2H5)Cl(g)": 7.6}, "left_after_its_purge": {"Zn*": 16, "CH*": 6.2, "CHC*": 3.1, "C2*": 0.87}}]}, "simulated_window_up_to_400_°C": {"rev-vdW-DF2": "none", "r²SCAN+rVV10": "none", "optB88-vdW": "none", "RPBE": "none", "agreement": "No functional has one.", "rev-vdW-DF2, if every adsorbate crowds every other": "none", "rev-vdW-DF2, if the steps whose tops weren't found have no barrier": "none", "rev-vdW-DF2, if a metal atom can join or leave the film with one halogen, as at a kink": "none", "self-limited growth, without the window's other conditions": {"rev-vdW-DF2": "175 to 350 °C", "r²SCAN+rVV10": "none", "optB88-vdW": "75 to 325 °C", "RPBE": "50 to 350 °C"}}}